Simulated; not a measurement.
{"formula": "Mg2SbSe", "space_group": "R-3m", "property": "electric field gradients and quadrupole couplings", "method": {"name": "r²SCAN", "program": "dft", "known_error": "In our tests on 74 crystals, 83 quadrupole couplings of various elements lay typically 10% from the measured ones, and within 25% four times in five, though small ones can be far off."}, "notes": ["The gradients are for atoms at rest. Vzz is the tensor's principal value of largest size. A coupling is the size of eQVzz/h, for the isotope's tabulated quadrupole moment Q (Stone, IAEA, INDC(NDS)-0833, 2021).", "Spin–orbit coupling is left out, which can move the gradients at and beside Sb. In our tests it moved some heavy elements' by next to nothing, and Bi's in Bi₂Se₃ by over half."], "caution": "Some of these results are doubtful; see the notes after them.", "values": {"sites": {"Mg": {"Vzz_1e21_V_per_m2": -0.55, "asymmetry": 0.0, "isotope": "25Mg", "quadrupole_coupling_size_MHz": 2.63, "highest_NQR_line_MHz": 0.79}, "Sb": {"Vzz_1e21_V_per_m2": -25.8, "asymmetry": 0.0, "Vzz_axis": "along c", "isotope": "121Sb", "quadrupole_coupling_size_MHz": 338, "highest_NQR_line_MHz": 101}, "Se": {"Vzz_1e21_V_per_m2": 1.41, "asymmetry": 0.0}}}, "structure": {"cell": {"a": 3.845, "c": 21.431}, "sites": [["Mg", "6c", 0, 0, 0.2402], ["Sb", "3a", 0, 0, 0], ["Se", "3b", 0, 0, 0.5]], "relaxed_in": "r²SCAN", "starting_structure": "a calculated one from the Alexandria database"}, "ground_state": {"method": "r²SCAN", "program": "dft", "energy_above_hull_meV_per_atom": 109, "magnetic_order": "none"}, "notes_on_the_results": {"notes": ["By Löwdin's projections, Sb's p orbital along the axis of Vzz holds 1.68 electrons, and the two across it 1.33 each on average. These counts move charge from anions to cations, so they compare only between sites with like neighbours, and to about 0.03 electron. In our tests such counts followed large changes of a gradient, but not always those of about 10%.", "At Mg and Se, a coarser mesh of k-points may change the gradient by up to a quarter, or by 0.04 × 10²¹ V/m² where it is small."]}, "run_times": {"this_property": ["r²SCAN single point with electric field gradients (4 atoms, 13,500 k-points): 38 s on 16 vCPUs (Intel Xeon).", "r²SCAN single point with electric field gradients (4 atoms, 4,624 k-points): 29 s on 4 vCPUs (Intel Xeon).", "r²SCAN single point (4 atoms, 2,916 k-points): 36 s on 4 vCPUs (Intel Xeon).", "Together these used 14 vCPU-minutes."]}}